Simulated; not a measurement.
{"formula": "RbHSeO4", "space_group": "P1", "property": "spontaneous polarisation and its reversal", "method": {"name": "r²SCAN, with a search for a non-polar structure from which the Berry phase could be followed, at 0 K", "program": "The DFT code, with our own scripts for that search", "known_error": "The error of these figures isn't known, since our tests against measurement counted no such run."}, "notes": ["Of six far references that were found, DFT was given only the two that a learned potential, PET-OMat, chose after relaxing each itself. No value here is the potential's.", "References were sought only in the crystal's primitive cell. An antipolar order that needs a larger cell wasn't tried, and could lie far lower, even below the crystal.", "The search can miss a real ferroelectric, as in our tests it did NaNO₂, which reverses by turning its groups.", "The remaining notes are on the crystal's structure and ground state.", "The gap in r²SCAN is typically 20 to 30% too narrow, by our tests."], "caution": "Some of these results are doubtful; see the notes after them.", "structure": {"cell": {"a": 4.617, "b": 7.559, "c": 10.604, "alpha": 69.17, "beta": 78, "gamma": 89.4}, "sites": [["Rb", "1a", 0, 0, 0], ["Rb", "1a", 0.1477, 0.3322, 0.3402], ["Rb", "1a", 0.5763, 0.761, 0.6707], ["H", "1a", 0.1231, 0.3748, 0.6787], ["H", "1a", 0.4371, 0.3845, 0.9862], ["H", "1a", 0.7098, 0.7003, 0.356], ["Se", "1a", 0.2726, 0.8432, 0.3348], ["Se", "1a", 0.5848, 0.2514, 0.6674], ["Se", "1a", 0.8719, 0.507, 0.0056], ["O", "1a", 0.038, 0.6936, 0.8786], ["O", "1a", 0.0446, 0.7368, 0.2797], ["O", "1a", 0.1022, 0.3446, 0.0611], ["O", "1a", 0.1042, 0.9061, 0.461], ["O", "1a", 0.288, 0.3599, 0.7325], ["O", "1a", 0.4807, 0.0121, 0.2083], ["O", "1a", 0.4957, 0.6669, 0.4095], ["O", "1a", 0.5061, 0.1931, 0.5445], ["O", "1a", 0.6279, 0.069, 0.7991], ["O", "1a", 0.6509, 0.4052, 0.9317], ["O", "1a", 0.6622, 0.5526, 0.1316], ["O", "1a", 0.8641, 0.4133, 0.6079]], "relaxed_in": "r²SCAN", "starting_structure": "a measured one from the Crystallography Open Database"}, "values": {"spontaneous_polarisation_μC_per_cm2": null, "switching_barrier_upper_bound_meV_per_atom": null, "polar_well_depth_upper_bound_meV_per_atom": null, "ideal_switching_field_upper_bound_MV_per_cm": null}, "ground_state": {"method": "r²SCAN", "program": "dft", "energy_above_hull_meV_per_atom": 0, "magnetic_order": "none"}, "notes_on_the_results": {"notes": ["This run failed a check, so its figures are only in these notes, as calculated, and aren't given as values. The non-polar structure that was found is so distant that, without a firm path to it, it says little of the polar well.", "No polarisation or barrier is given. The reference is a non-polar structure halfway to the reversed crystal, but it has no gap, or one under 0.15 eV, in r²SCAN (whose gaps are usually too narrow). Each atom is taken straight to a nearby place of its kind in the reversed copy, so routes on which a group turns far, and most on which layers slide, aren't tried.", "Relaxed with its symmetry held, the reference has space group P-1, and came out 386 meV per atom above the crystal.", "With its own axes and origin, it has a = 4.295 Å, b = 8.004 Å, c = 10.651 Å, alpha = 108.64°, beta = 92.39° and gamma = 102.27°, with Rb at 1a (0, 0, 0), Rb at 2i (0.3659, 0.3816, 0.6694), H at 1e (0.5, 0.5, 0), H at 2i (0.07, 0.0126, 0.353), Se at 1c (0, 0.5, 0), Se at 2i (0.4145, 0.8602, 0.6586), O at 2i (0.0094, 0.5917, 0.877), O at 2i (0.1012, 0.7093, 0.1168), O at 2i (0.1922, 0.6956, 0.535), O at 2i (0.2352, 0.0228, 0.7305), O at 2i (0.2804, 0.0396, 0.4137) and O at 2i (0.4276, 0.2084, 0.2317).", "The reference lies so high that it says little of how firmly the crystal is polar, and no depth is given for the polar well.", "The search found only far references, which take a large shear, or a shift of over 1.2 Å for some atom or 0.56 Å as a root mean square. A real crystal may well not switch by so long a route."]}, "run_times": {"this_property": ["The learned potential PET-OMat, screening of polarisation-switching paths (21 atoms, 6 paths): 62 s on 4 vCPUs (AMD EPYC).", "r²SCAN relaxation, 5 runs (21 atoms): from 13 s (30 k-points, 2 steps) to 39 s (288 k-points, 2 steps) on 16 vCPUs, summing to 1.9 min.", "r²SCAN single point (21 atoms, 120 k-points): 7 s on 16 vCPUs (AMD EPYC).", "Together these used 36 vCPU-minutes."]}}